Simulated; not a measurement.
{"formula": "MgCdO2", "space_group": "I-42d", "property": "Pockels effect", "method": {"name": "r²SCAN perturbation theory for χ⁽²⁾, the Raman tensors, the Born charges and the vibrations at Γ, in a clamped cell at 0 K and at low optical frequency", "program": "The DFT code, with our own scripts for combining those by Veithen, Gonze and Ghosez's formula", "known_error": "In our tests on ten bulk crystals with gaps over 1.5 eV in r²SCAN, a main entry was typically 16% from the measured one and 0.6 to 1.3 times it, but three or four times off against films of AlN and GaN, and other entries were rougher."}, "notes": ["r is in Voigt's notation, with x, y and z along a, b and c. Symmetry gives the entries that aren't listed, and all change sign in the inverted crystal.", "Each largest value is over all polarisations of the light and directions of the field. The field's sense, which isn't given, is the one that makes r positive, and its parts' signs follow that.", "A field E changes the refractive index n by −n³rE/2.", "The remaining notes are on the crystal's structure and ground state.", "The gap of an oxide of Zn, Cd, In or tetravalent Sn in r²SCAN is often half the real one."], "caution": "The crystal's structure or ground state is in some doubt; see the notes after the results.", "values": {"largest_r_pm_per_V": 2.75, "largest_n3r_pm_per_V": 21.0, "largest_n3r_over_the_permittivity_along_the_field_pm_per_V": 2.74, "of_the_largest_r": {"light_polarised": "at θ = 54° from z and φ = 45° from x", "field": "at θ = 56° from z and φ = 45° from x", "electrons_part_pm_per_V": 2.05, "ions_part_pm_per_V": 0.7, "clamped_permittivity_along_the_field": 7.72, "vibrations_that_give_most": [{"frequency_cm-1": 394, "part_pm_per_V": 0.37, "kinetic_energy": "85% on O and 13% on Mg"}, {"frequency_cm-1": 385, "part_pm_per_V": 0.32, "kinetic_energy": "90% on O"}, {"frequency_cm-1": 468, "part_pm_per_V": 0.2, "kinetic_energy": "58% on O and 41% on Mg"}]}, "r_pm_per_V": {"r41": 2.4, "r63": 2.34}, "electrons_parts_pm_per_V": {"r41": 1.78, "r63": 1.78}, "ions_parts_pm_per_V": {"r41": 0.63, "r63": 0.56}, "refractive_indices_for_light_polarised": {"across c": 1.968, "along c": 1.971}}, "structure": {"cell": {"a": 4.856, "c": 9.39}, "sites": [["Mg", "4a", 0, 0, 0], ["Cd", "4b", 0, 0, 0.5], ["O", "8d", 0.2089, 0.25, 0.125]], "relaxed_in": "r²SCAN", "starting_structure": "a calculated one from the Alexandria database"}, "ground_state": {"method": "r²SCAN", "program": "dft", "energy_above_hull_meV_per_atom": 111, "magnetic_order": "none"}, "notes_on_the_results": {"notes": ["The electrons' response keeps r²SCAN's own gap, which is about 1.7 eV on its k-mesh, though a mesh can miss the band edges. The cell is clamped, as above its acoustic resonances, so the part that a piezoelectric strain adds is left out.", "The product n³r is largest for about the same light and field as r.", "The ratio of n³r to the clamped permittivity along the field is largest for about the same light and field as r.", "The remaining notes are on the crystal's structure and ground state.", "Another structure of this formula, one from OQMD in space group R-3m, lies 53 meV per atom below the crystal."]}, "run_times": {"this_property": ["r²SCAN DFPT Raman tensors and χ⁽²⁾ with their ground state (8 atoms, 5×5×5 k-mesh, 8×8×8 k-mesh for the density and further k-points of its own for the field's response): 2.4 min on 16 vCPUs (Intel Xeon).", "r²SCAN DFPT Γ-point phonons, permittivity and Born charges with their ground state (8 atoms, 128 k-points, further k-points of its own for the field's response): 21 s on 16 vCPUs (Intel Xeon).", "Together these used 44 vCPU-minutes."]}}